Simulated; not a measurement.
{"material": "amorphous Al₀.₇Ti₀.₃O₁.₆₅ on GaN", "family": "amorphous insulators on GaN and silicon carbide", "design": {"channel": "GaN", "host": "Al", "guest": "Ti", "share": 0.3, "nitrogen": 0}, "what": "one periodic stack of amorphous Al₀.₇Ti₀.₃O₁.₆₅ and GaN(0001), with two interfaces", "formula": "Al32Ga120Ti14H18N120O85", "method": "Quenched from the melt with the learned potential PET-MAD, and partly relaxed in r²SCAN with the channel's inner planes held. The barriers use this stack's line-up, HSE06 edges for the channel, and dielectric-dependent PBE0 edges for the vibrating glass. The channel is two mirrored halves, whose backs are capped with hydrogen and face each other across a gap.", "check_against_measurements": {"summary": "Barriers for holes were compared with 18 photoemission values from three groups, mostly of simple oxides on GaN. A change of insulator within one group's values was 0.63 eV off, against 1.03 eV for predicting no change, but among the metal oxides alone it was hardly better than predicting no change. Barriers for electrons failed the same check (1.6 eV off, no better than no change), and oxynitrides, the interface's own dipole and the other properties are unchecked.", "properties": {"barrier for holes": {"bar": "missed, with an error in a change of 0.63 eV, where 0.5 was allowed and predicting no change gives 1.03", "least_change_taken_as_resolved": "0.65 eV"}}, "failed": {"barrier for electrons": "an error in a change of 1.63 eV, against a bar of 0.50 and 1.60 for predicting no change"}}, "known_limit": "Against 12 measured cases on GaN and SiC, ten of this method's conduction edges were within about 0.8 eV, as often high as low. MgO's was about 3 eV too low, and that of an oxide of Al and Ti 1.5 eV too high. So a change in the barrier for electrons between insulators was no better than predicting none.", "caveats": ["By our own rule, a cell is partly crystallised if its cations' strongest Bragg peak is over half a perfect crystal's. Glassy ones have 0.15 to 0.4 of it, and some lie between.", "The hybrid's gaps of these glasses can miss those of real films by about 2 eV either way. Silica's is 9.9 eV against a measured 8.9 (Afanas'ev and Stesmans, 2000), and MgO's barriers on GaN are 2.3 eV for holes and 0.1 for electrons, against a measured 1.2 and 2.8 (Supardan and colleagues, 2019)."], "why_null": "On GaN, this method put the conduction edge about 3 eV too low for MgO, and 1.5 eV too high for an oxide of Al and Ti, so it gives no barrier for electrons for insulators like those.", "against_photoemission": "This very pair wasn't compared. In the check's Al₀.₆₄Ti₀.₃₆O₁.₆₈ on GaN, the insulator's conduction edge over the channel's valence edge is 1.55 eV above one group's measured value, and the barrier for holes is 0.66 eV above one group's measured value. This design may miss by another amount.", "quench_ps": 14.1, "partly_crystallised": false, "strongest_bragg_peak_of_the_cations": 0.186, "barriers_ev": {"electrons": null, "holes": 1.05}, "r2scan_gap_at_one_k_point_ev": 1.787, "largest_force_left_ev_angstrom": 0.042, "structure_from_learned_potential": {"lattice_angstrom": [[9.567, 5.524, 0.0], [-9.567, 5.524, 0.0], [0.0, 0.0, 45.48]], "sites_fractional": [["Ga", 0.001, 0.5011, 0.6175], ["Ga", 0.1715, 0.8405, 0.6145], ["Ga", 1.0, 0.0046, 0.6156], ["Ga", 0.1761, 0.3429, 0.6156], ["Ga", 0.3382, 0.6735, 0.6169], ["Ga", 0.3381, 0.1749, 0.6154], ["Ga", 0.5208, 0.5056, 0.6169], ["Ga", 0.6676, 0.8363, 0.6169], ["Ga", 0.5035, 0.0021, 0.6167], ["Ga", 0.6726, 0.3341, 0.6157], ["Ga", 0.8415, 0.6746, 0.6169], ["Ga", 0.839, 0.167, 0.6162], ["N", 0.1666, 0.668, 0.6029], ["N", 0.3374, 0.008, 0.602], ["N", 0.1687, 0.1722, 0.6029], ["N", 0.348, 0.5082, 0.6042], ["N", 0.501, 0.8346, 0.6018], ["N", 0.5075, 0.3349, 0.6012], ["N", 0.6773, 0.675, 0.602], ["N", 0.8346, 0.0019, 0.602], ["N", 0.6725, 0.1667, 0.6024], ["N", 0.8384, 0.5049, 0.6036], ["N", 0.0049, 0.8402, 0.6021], ["N", 0.0061, 0.3381, 0.6028], ["Ga", 0.1664, 0.6663, 0.5597], ["Ga", 0.3345, 0.0015, 0.5594], ["Ga", 0.1669, 0.1671, 0.5596], ["Ga", 0.3364, 0.5019, 0.5603], ["Ga", 0.5002, 0.8334, 0.5596], ["Ga", 0.5011, 0.3336, 0.5591], ["Ga", 0.6681, 0.668, 0.5597], ["Ga", 0.8328, 0.9998, 0.5595], ["Ga", 0.6671, 0.166, 0.5597], ["Ga", 0.834, 0.5008, 0.56], ["Ga", 0.0001, 0.8339, 0.5594], ["Ga", 0.0004, 0.3339, 0.5597], ["N", 0.0, 0.5, 0.5457], ["N", 0.1667, 0.8333, 0.5457], ["N", 0.0, 0.0, 0.5457], ["N", 0.1667, 0.3333, 0.5457], ["N", 0.3333, 0.6667, 0.5457], ["N", 0.3333, 0.1667, 0.5457], ["N", 0.5, 0.5, 0.5457], ["N", 0.6667, 0.8333, 0.5457], ["N", 0.5, 0.0, 0.5457], ["N", 0.6667, 0.3333, 0.5457], ["N", 0.8333, 0.6667, 0.5457], ["N", 0.8333, 0.1667, 0.5457], ["Ga", 0.0, 0.5, 0.5027], ["Ga", 0.1667, 0.8333, 0.5027], ["Ga", 0.0, 0.0, 0.5027], ["Ga", 0.1667, 0.3333, 0.5027], ["Ga", 0.3333, 0.6667, 0.5027], ["Ga", 0.3333, 0.1667, 0.5027], ["Ga", 0.5, 0.5, 0.5027], ["Ga", 0.6667, 0.8333, 0.5027], ["Ga", 0.5, 0.0, 0.5027], ["Ga", 0.6667, 0.3333, 0.5027], ["Ga", 0.8333, 0.6667, 0.5027], ["Ga", 0.8333, 0.1667, 0.5027], ["N", 0.1667, 0.6667, 0.4886], ["N", 0.3333, 1.0, 0.4886], ["N", 0.1667, 0.1667, 0.4886], ["N", 0.3333, 0.5, 0.4886], ["N", 0.5, 0.8333, 0.4886], ["N", 0.5, 0.3333, 0.4886], ["N", 0.6667, 0.6667, 0.4886], ["N", 0.8333, 1.0, 0.4886], ["N", 0.6667, 0.1667, 0.4886], ["N", 0.8333, 0.5, 0.4886], ["N", 0.0, 0.8333, 0.4886], ["N", 1.0, 0.3333, 0.4886], ["Ga", 0.1667, 0.6667, 0.4456], ["Ga", 0.3333, 1.0, 0.4456], ["Ga", 0.1667, 0.1667, 0.4456], ["Ga", 0.3333, 0.5, 0.4456], ["Ga", 0.5, 0.8333, 0.4456], ["Ga", 0.5, 0.3333, 0.4456], ["Ga", 0.6667, 0.6667, 0.4456], ["Ga", 0.8333, 1.0, 0.4456], ["Ga", 0.6667, 0.1667, 0.4456], ["Ga", 0.8333, 0.5, 0.4456], ["Ga", 0.0, 0.8333, 0.4456], ["Ga", 1.0, 0.3333, 0.4456], ["N", 0.0, 0.5, 0.4315], ["N", 0.1667, 0.8333, 0.4315], ["N", 0.0, 0.0, 0.4315], ["N", 0.1667, 0.3333, 0.4315], ["N", 0.3333, 0.6667, 0.4315], ["N", 0.3333, 0.1667, 0.4315], ["N", 0.5, 0.5, 0.4315], ["N", 0.6667, 0.8333, 0.4315], ["N", 0.5, 0.0, 0.4315], ["N", 0.6667, 0.3333, 0.4315], ["N", 0.8333, 0.6667, 0.4315], ["N", 0.8333, 0.1667, 0.4315], ["Ga", 0.0, 0.5, 0.3885], ["Ga", 0.1667, 0.8333, 0.3885], ["Ga", 0.0, 0.0, 0.3885], ["Ga", 0.1667, 0.3333, 0.3885], ["Ga", 0.3333, 0.6667, 0.3885], ["Ga", 0.3333, 0.1667, 0.3885], ["Ga", 0.5, 0.5, 0.3885], ["Ga", 0.6667, 0.8333, 0.3885], ["Ga", 0.5, 0.0, 0.3885], ["Ga", 0.6667, 0.3333, 0.3885], ["Ga", 0.8333, 0.6667, 0.3885], ["Ga", 0.8333, 0.1667, 0.3885], ["N", 0.1667, 0.6667, 0.3744], ["N", 0.3333, 1.0, 0.3744], ["N", 0.1667, 0.1667, 0.3744], ["N", 0.3333, 0.5, 0.3744], ["N", 0.5, 0.8333, 0.3744], ["N", 0.5, 0.3333, 0.3744], ["N", 0.6667, 0.6667, 0.3744], ["N", 0.8333, 1.0, 0.3744], ["N", 0.6667, 0.1667, 0.3744], ["N", 0.8333, 0.5, 0.3744], ["N", 0.0, 0.8333, 0.3744], ["N", 1.0, 0.3333, 0.3744], ["H", 0.3333, 1.0, 0.352], ["H", 0.1667, 0.1667, 0.352], ["H", 0.3333, 0.5, 0.352], ["H", 0.5, 0.8333, 0.352], ["H", 0.6667, 0.6667, 0.352], ["H", 0.6667, 0.1667, 0.352], ["H", 0.8333, 0.5, 0.352], ["H", 0.0, 0.8333, 0.352], ["H", 1.0, 0.3333, 0.352], ["Ga", 0.992, 0.4957, 0.9993], ["Ga", 0.1587, 0.8314, 0.002], ["Ga", 0.9947, 0.9974, 0.0018], ["Ga", 0.1659, 0.3321, 0.9997], ["Ga", 0.3229, 0.6636, 0.9976], ["Ga", 0.3299, 0.1652, 0.0029], ["Ga", 0.4946, 0.4978, 0.0001], ["Ga", 0.6662, 0.8357, 0.9964], ["Ga", 0.494, 0.9967, 0.9979], ["Ga", 0.6583, 0.3314, 0.0019], ["Ga", 0.8248, 0.6637, 0.999], ["Ga", 0.8254, 0.166, 0.0004], ["N", 0.1585, 0.6628, 0.014], ["N", 0.3304, 0.9975, 0.0147], ["N", 0.1608, 0.1657, 0.015], ["N", 0.3292, 0.5018, 0.0136], ["N", 0.4953, 0.8287, 0.0115], ["N", 0.4941, 0.3327, 0.0158], ["N", 0.6602, 0.6675, 0.0133], ["N", 0.8285, 0.0004, 0.0139], ["N", 0.6562, 0.1622, 0.0147], ["N", 0.8301, 0.5005, 0.0141], ["N", 0.9908, 0.8281, 0.0151], ["N", 0.9975, 0.3313, 0.0135], ["Ga", 0.1659, 0.6657, 0.0569], ["Ga", 0.3341, 0.9997, 0.0573], ["Ga", 0.1657, 0.1669, 0.0576], ["Ga", 0.3331, 0.5008, 0.0566], ["Ga", 0.4998, 0.8325, 0.0556], ["Ga", 0.4997, 0.3337, 0.0579], ["Ga", 0.666, 0.6675, 0.0563], ["Ga", 0.8321, 0.9997, 0.0568], ["Ga", 0.6647, 0.1655, 0.0571], ["Ga", 0.8338, 0.501, 0.0569], ["Ga", 0.9985, 0.832, 0.0575], ["Ga", 0.9999, 0.3331, 0.0567], ["N", 0.0, 0.5, 0.0712], ["N", 0.1667, 0.8333, 0.0712], ["N", 0.0, 0.0, 0.0712], ["N", 0.1667, 0.3333, 0.0712], ["N", 0.3333, 0.6667, 0.0712], ["N", 0.3333, 0.1667, 0.0712], ["N", 0.5, 0.5, 0.0712], ["N", 0.6667, 0.8333, 0.0712], ["N", 0.5, 0.0, 0.0712], ["N", 0.6667, 0.3333, 0.0712], ["N", 0.8333, 0.6667, 0.0712], ["N", 0.8333, 0.1667, 0.0712], ["Ga", 0.0, 0.5, 0.1142], ["Ga", 0.1667, 0.8333, 0.1142], ["Ga", 0.0, 0.0, 0.1142], ["Ga", 0.1667, 0.3333, 0.1142], ["Ga", 0.3333, 0.6667, 0.1142], ["Ga", 0.3333, 0.1667, 0.1142], ["Ga", 0.5, 0.5, 0.1142], ["Ga", 0.6667, 0.8333, 0.1142], ["Ga", 0.5, 0.0, 0.1142], ["Ga", 0.6667, 0.3333, 0.1142], ["Ga", 0.8333, 0.6667, 0.1142], ["Ga", 0.8333, 0.1667, 0.1142], ["N", 0.1667, 0.6667, 0.1283], ["N", 0.3333, 1.0, 0.1283], ["N", 0.1667, 0.1667, 0.1283], ["N", 0.3333, 0.5, 0.1283], ["N", 0.5, 0.8333, 0.1283], ["N", 0.5, 0.3333, 0.1283], ["N", 0.6667, 0.6667, 0.1283], ["N", 0.8333, 1.0, 0.1283], ["N", 0.6667, 0.1667, 0.1283], ["N", 0.8333, 0.5, 0.1283], ["N", 0.0, 0.8333, 0.1283], ["N", 1.0, 0.3333, 0.1283], ["Ga", 0.1667, 0.6667, 0.1713], ["Ga", 0.3333, 1.0, 0.1713], ["Ga", 0.1667, 0.1667, 0.1713], ["Ga", 0.3333, 0.5, 0.1713], ["Ga", 0.5, 0.8333, 0.1713], ["Ga", 0.5, 0.3333, 0.1713], ["Ga", 0.6667, 0.6667, 0.1713], ["Ga", 0.8333, 1.0, 0.1713], ["Ga", 0.6667, 0.1667, 0.1713], ["Ga", 0.8333, 0.5, 0.1713], ["Ga", 0.0, 0.8333, 0.1713], ["Ga", 1.0, 0.3333, 0.1713], ["N", 0.0, 0.5, 0.1854], ["N", 0.1667, 0.8333, 0.1854], ["N", 0.0, 0.0, 0.1854], ["N", 0.1667, 0.3333, 0.1854], ["N", 0.3333, 0.6667, 0.1854], ["N", 0.3333, 0.1667, 0.1854], ["N", 0.5, 0.5, 0.1854], ["N", 0.6667, 0.8333, 0.1854], ["N", 0.5, 0.0, 0.1854], ["N", 0.6667, 0.3333, 0.1854], ["N", 0.8333, 0.6667, 0.1854], ["N", 0.8333, 0.1667, 0.1854], ["Ga", 0.0, 0.5, 0.2284], ["Ga", 0.1667, 0.8333, 0.2284], ["Ga", 0.0, 0.0, 0.2284], ["Ga", 0.1667, 0.3333, 0.2284], ["Ga", 0.3333, 0.6667, 0.2284], ["Ga", 0.3333, 0.1667, 0.2284], ["Ga", 0.5, 0.5, 0.2284], ["Ga", 0.6667, 0.8333, 0.2284], ["Ga", 0.5, 0.0, 0.2284], ["Ga", 0.6667, 0.3333, 0.2284], ["Ga", 0.8333, 0.6667, 0.2284], ["Ga", 0.8333, 0.1667, 0.2284], ["N", 0.1667, 0.6667, 0.2425], ["N", 0.3333, 1.0, 0.2425], ["N", 0.1667, 0.1667, 0.2425], ["N", 0.3333, 0.5, 0.2425], ["N", 0.5, 0.8333, 0.2425], ["N", 0.5, 0.3333, 0.2425], ["N", 0.6667, 0.6667, 0.2425], ["N", 0.8333, 1.0, 0.2425], ["N", 0.6667, 0.1667, 0.2425], ["N", 0.8333, 0.5, 0.2425], ["N", 0.0, 0.8333, 0.2425], ["N", 1.0, 0.3333, 0.2425], ["H", 0.3333, 1.0, 0.2649], ["H", 0.1667, 0.1667, 0.2649], ["H", 0.3333, 0.5, 0.2649], ["H", 0.5, 0.8333, 0.2649], ["H", 0.6667, 0.6667, 0.2649], ["H", 0.6667, 0.1667, 0.2649], ["H", 0.8333, 0.5, 0.2649], ["H", 0.0, 0.8333, 0.2649], ["H", 1.0, 0.3333, 0.2649], ["Al", 0.9661, 0.5552, 0.7696], ["O", 0.9914, 0.9972, 0.6565], ["Al", 0.139, 0.4766, 0.9436], ["O", 0.7876, 0.1781, 0.9617], ["Al", 0.6885, 0.3467, 0.7336], ["O", 0.1957, 0.3596, 0.9582], ["O", 0.7127, 0.875, 0.9561], ["O", 0.7496, 0.2599, 0.7094], ["O", 0.1818, 0.8703, 0.8621], ["O", 0.5869, 0.5452, 0.7549], ["O", 0.1766, 0.2852, 0.7524], ["Al", 0.5449, 0.1339, 0.8393], ["O", 0.8117, 0.9914, 0.7039], ["Al", 0.5463, 0.5692, 0.7198], ["O", 0.8807, 0.0628, 0.9175], ["O", 0.9902, 0.4642, 0.6605], ["O", 0.9881, 0.5572, 0.8088], ["Ti", 0.4239, 0.814, 0.7852], ["Al", 0.8873, 0.8016, 0.8733], ["O", 0.7631, 0.4526, 0.9143], ["O", 0.9998, 0.9718, 0.9617], ["Al", 0.8588, 0.5271, 0.8357], ["O", 0.1467, 0.1733, 0.8125], ["O", 0.2565, 0.9784, 0.917], ["Ti", 0.6451, 0.503, 0.9345], ["O", 0.0137, 0.9763, 0.8608], ["Al", 0.1012, 0.3774, 0.7366], ["O", 0.3084, 0.774, 0.904], ["O", 0.0818, 0.388, 0.909], ["O", 0.2873, 0.7534, 0.8132], ["O", 0.9696, 0.2621, 0.7096], ["O", 0.1807, 0.5064, 0.8487], ["O", 0.4309, 0.4112, 0.6991], ["O", 0.164, 0.8536, 0.962], ["O", 0.9435, 0.8468, 0.9099], ["O", 0.9927, 0.9809, 0.758], ["O", 0.6784, 0.446, 0.7028], ["O", 0.8899, 0.7032, 0.6584], ["O", 0.5352, 0.6297, 0.8152], ["Al", 0.96, 0.1158, 0.6822], ["O", 0.3678, 0.6804, 0.7589], ["O", 0.1349, 0.1777, 0.6972], ["O", 0.358, 0.241, 0.6542], ["O", 0.6034, 0.8884, 0.7985], ["Al", 0.8486, 0.8411, 0.9414], ["O", 0.2873, 0.0935, 0.7507], ["O", 0.3018, 0.1618, 0.9631], ["O", 0.2035, 0.5222, 0.7101], ["O", 0.4807, 0.4619, 0.9603], ["Ti", 0.5884, 0.5163, 0.794], ["O", 0.7957, 0.7579, 0.7959], ["O", 0.5895, 0.9968, 0.7243], ["O", 0.2651, 0.6489, 0.9572], ["Al", 0.4176, 0.1726, 0.7791], ["O", 0.4214, 0.3307, 0.7896], ["O", 0.8175, 0.1438, 0.7652], ["O", 0.9775, 0.4567, 0.9579], ["O", 0.9804, 0.2993, 0.8121], ["Al", 0.8113, 0.1469, 0.8043], ["O", 0.8837, 0.6596, 0.858], ["O", 0.5502, 0.2057, 0.7524], ["Ti", 0.4455, 0.0245, 0.7302], ["O", 0.3037, 0.1622, 0.8653], ["Ti", 0.5303, 0.3056, 0.6779], ["Al", 0.319, 0.8454, 0.6703], ["Al", 0.279, 0.3064, 0.6791], ["Al", 0.0331, 0.8709, 0.6723], ["O", 0.4509, 0.6965, 0.8641], ["O", 0.5983, 0.9285, 0.9014], ["O", 0.8687, 0.1777, 0.6572], ["Al", 0.0184, 0.1101, 0.8383], ["Ti", 0.2669, 0.9029, 0.8273], ["O", 0.2834, 0.6721, 0.6571], ["Ti", 0.1055, 0.4728, 0.8081], ["Ti", 0.7156, 0.0338, 0.9293], ["O", 0.6718, 0.3598, 0.9625], ["O", 0.4517, 0.47, 0.8612], ["O", 0.0022, 0.7205, 0.7584], ["Ti", 0.7064, 0.8238, 0.8182], ["O", 0.6513, 0.8218, 0.6554], ["O", 0.6881, 0.3055, 0.6559], ["O", 0.584, 0.2757, 0.8655], ["Al", 0.3295, 0.3094, 0.9415], ["Al", 0.6671, 0.8243, 0.6925], ["O", 0.4632, 0.3506, 0.9138], ["O", 0.1249, 0.8935, 0.8055], ["Al", 0.7372, 0.5923, 0.6782], ["Al", 0.3643, 0.5475, 0.8387], ["Al", 0.8353, 0.3047, 0.6749], ["O", 0.4703, 0.9711, 0.6549], ["O", 0.3931, 0.9402, 0.7659], ["Al", 0.0402, 0.1998, 0.906], ["O", 0.6077, 0.498, 0.6516], ["O", 0.7899, 0.668, 0.9586], ["Al", 0.2454, 0.3047, 0.7888], ["O", 0.7028, 0.4787, 0.8146], ["O", 0.1723, 0.1651, 0.9177], ["Ti", 0.178, 0.0087, 0.8827], ["O", 0.645, 0.6305, 0.9089], ["O", 0.75, 0.2189, 0.9112], ["O", 0.6964, 0.181, 0.8216], ["O", 0.4502, 0.9627, 0.8534], ["Al", 0.1625, 0.0111, 0.945], ["O", 0.8487, 0.0209, 0.821], ["O", 0.8055, 0.4417, 0.7585], ["O", 0.7248, 0.7825, 0.8586], ["Al", 0.7406, 0.3342, 0.8861], ["Al", 0.4496, 0.3182, 0.8758], ["Ti", 0.134, 0.0723, 0.7327], ["Al", 0.3455, 0.6921, 0.7219], ["Al", 0.5735, 0.6458, 0.876], ["O", 0.1976, 0.3802, 0.657], ["Al", 0.0384, 0.3924, 0.8704], ["O", 0.0762, 0.4798, 0.7637], ["O", 0.0226, 0.2233, 0.8674], ["O", 0.4075, 0.0925, 0.8132], ["Ti", 0.3067, 0.8464, 0.9382], ["Ti", 0.7819, 0.1212, 0.7281], ["O", 0.8885, 0.411, 0.8622], ["Al", 0.1614, 0.5072, 0.6727], ["O", 0.0837, 0.9258, 0.7076], ["O", 0.3246, 0.833, 0.7085], ["O", 0.1734, 0.857, 0.6557], ["O", 0.4994, 0.7012, 0.7088], ["Al", 0.4489, 0.844, 0.8792], ["O", 0.7124, 0.6958, 0.7026], ["O", 0.4729, 0.9594, 0.9571], ["O", 0.4579, 0.1532, 0.6986], ["Al", 0.7974, 0.3335, 0.9435], ["O", 0.276, 0.4668, 0.8036], ["Ti", 0.9799, 0.8385, 0.7804]]}, "structure_after_r2scan": {"lattice_angstrom": [[9.567, 5.524, 0.0], [-9.567, 5.524, 0.0], [0.0, 0.0, 45.48]], "sites_fractional": [["Ga", 0.0017, 0.5003, 0.6176], ["Ga", 0.1722, 0.8392, 0.6149], ["Ga", 0.0003, 0.0025, 0.6162], ["Ga", 0.1761, 0.3415, 0.616], ["Ga", 0.3386, 0.6722, 0.6172], ["Ga", 0.3385, 0.174, 0.6157], ["Ga", 0.5215, 0.5047, 0.6172], ["Ga", 0.6676, 0.8348, 0.6173], ["Ga", 0.5036, 0.0011, 0.6171], ["Ga", 0.6723, 0.3328, 0.6158], ["Ga", 0.8415, 0.673, 0.6173], ["Ga", 0.84, 0.1654, 0.6168], ["N", 0.1673, 0.667, 0.603], ["N", 0.3376, 0.0071, 0.6022], ["N", 0.1689, 0.1712, 0.6032], ["N", 0.3482, 0.5072, 0.6044], ["N", 0.5012, 0.8338, 0.6021], ["N", 0.5076, 0.334, 0.6013], ["N", 0.678, 0.6741, 0.6022], ["N", 0.8353, 0.0007, 0.6024], ["N", 0.6734, 0.1655, 0.6027], ["N", 0.8388, 0.5037, 0.6038], ["N", 0.0053, 0.8386, 0.6024], ["N", 0.0064, 0.3372, 0.603], ["Ga", 0.1665, 0.6662, 0.5599], ["Ga", 0.3345, 0.0014, 0.5596], ["Ga", 0.1668, 0.167, 0.5598], ["Ga", 0.3365, 0.5019, 0.5604], ["Ga", 0.5002, 0.8334, 0.5598], ["Ga", 0.501, 0.3335, 0.5592], ["Ga", 0.6682, 0.668, 0.5599], ["Ga", 0.8329, 0.9998, 0.5598], ["Ga", 0.6672, 0.1657, 0.5599], ["Ga", 0.8342, 0.5009, 0.5601], ["Ga", 0.0002, 0.8338, 0.5596], ["Ga", 0.0004, 0.3337, 0.5599], ["N", 0.0, 0.5, 0.5457], ["N", 0.1667, 0.8333, 0.5457], ["N", 0.0, 0.0, 0.5457], ["N", 0.1667, 0.3333, 0.5457], ["N", 0.3333, 0.6667, 0.5457], ["N", 0.3333, 0.1667, 0.5457], ["N", 0.5, 0.5, 0.5457], ["N", 0.6667, 0.8333, 0.5457], ["N", 0.5, 0.0, 0.5457], ["N", 0.6667, 0.3333, 0.5457], ["N", 0.8333, 0.6667, 0.5457], ["N", 0.8333, 0.1667, 0.5457], ["Ga", 0.0, 0.5, 0.5027], ["Ga", 0.1667, 0.8333, 0.5027], ["Ga", 0.0, 0.0, 0.5027], ["Ga", 0.1667, 0.3333, 0.5027], ["Ga", 0.3333, 0.6667, 0.5027], ["Ga", 0.3333, 0.1667, 0.5027], ["Ga", 0.5, 0.5, 0.5027], ["Ga", 0.6667, 0.8333, 0.5027], ["Ga", 0.5, 0.0, 0.5027], ["Ga", 0.6667, 0.3333, 0.5027], ["Ga", 0.8333, 0.6667, 0.5027], ["Ga", 0.8333, 0.1667, 0.5027], ["N", 0.1667, 0.6667, 0.4886], ["N", 0.3333, 1.0, 0.4886], ["N", 0.1667, 0.1667, 0.4886], ["N", 0.3333, 0.5, 0.4886], ["N", 0.5, 0.8333, 0.4886], ["N", 0.5, 0.3333, 0.4886], ["N", 0.6667, 0.6667, 0.4886], ["N", 0.8333, 1.0, 0.4886], ["N", 0.6667, 0.1667, 0.4886], ["N", 0.8333, 0.5, 0.4886], ["N", 0.0, 0.8333, 0.4886], ["N", 1.0, 0.3333, 0.4886], ["Ga", 0.1667, 0.6667, 0.4456], ["Ga", 0.3333, 1.0, 0.4456], ["Ga", 0.1667, 0.1667, 0.4456], ["Ga", 0.3333, 0.5, 0.4456], ["Ga", 0.5, 0.8333, 0.4456], ["Ga", 0.5, 0.3333, 0.4456], ["Ga", 0.6667, 0.6667, 0.4456], ["Ga", 0.8333, 1.0, 0.4456], ["Ga", 0.6667, 0.1667, 0.4456], ["Ga", 0.8333, 0.5, 0.4456], ["Ga", 0.0, 0.8333, 0.4456], ["Ga", 1.0, 0.3333, 0.4456], ["N", 0.0, 0.5, 0.4315], ["N", 0.1667, 0.8333, 0.4315], ["N", 0.0, 0.0, 0.4315], ["N", 0.1667, 0.3333, 0.4315], ["N", 0.3333, 0.6667, 0.4315], ["N", 0.3333, 0.1667, 0.4315], ["N", 0.5, 0.5, 0.4315], ["N", 0.6667, 0.8333, 0.4315], ["N", 0.5, 0.0, 0.4315], ["N", 0.6667, 0.3333, 0.4315], ["N", 0.8333, 0.6667, 0.4315], ["N", 0.8333, 0.1667, 0.4315], ["Ga", 0.0, 0.5, 0.3885], ["Ga", 0.1667, 0.8333, 0.3885], ["Ga", 0.0, 0.0, 0.3885], ["Ga", 0.1667, 0.3333, 0.3885], ["Ga", 0.3333, 0.6667, 0.3885], ["Ga", 0.3333, 0.1667, 0.3885], ["Ga", 0.5, 0.5, 0.3885], ["Ga", 0.6667, 0.8333, 0.3885], ["Ga", 0.5, 0.0, 0.3885], ["Ga", 0.6667, 0.3333, 0.3885], ["Ga", 0.8333, 0.6667, 0.3885], ["Ga", 0.8333, 0.1667, 0.3885], ["N", 0.1667, 0.6667, 0.3744], ["N", 0.3333, 1.0, 0.3744], ["N", 0.1667, 0.1667, 0.3744], ["N", 0.3333, 0.5, 0.3744], ["N", 0.5, 0.8333, 0.3744], ["N", 0.5, 0.3333, 0.3744], ["N", 0.6667, 0.6667, 0.3744], ["N", 0.8333, 1.0, 0.3744], ["N", 0.6667, 0.1667, 0.3744], ["N", 0.8333, 0.5, 0.3744], ["N", 0.0, 0.8333, 0.3744], ["N", 1.0, 0.3333, 0.3744], ["H", 0.3333, 1.0, 0.352], ["H", 0.1667, 0.1667, 0.352], ["H", 0.3333, 0.5, 0.352], ["H", 0.5, 0.8333, 0.352], ["H", 0.6667, 0.6667, 0.352], ["H", 0.6667, 0.1667, 0.352], ["H", 0.8333, 0.5, 0.352], ["H", 0.0, 0.8333, 0.352], ["H", 1.0, 0.3333, 0.352], ["Ga", 0.9926, 0.4943, 0.9994], ["Ga", 0.1588, 0.8295, 0.002], ["Ga", 0.9953, 0.9963, 0.0017], ["Ga", 0.166, 0.3304, 0.9999], ["Ga", 0.3236, 0.6622, 0.9979], ["Ga", 0.3298, 0.1633, 0.003], ["Ga", 0.4949, 0.4966, 0.0002], ["Ga", 0.667, 0.8347, 0.9966], ["Ga", 0.4935, 0.995, 0.9983], ["Ga", 0.6585, 0.3301, 0.002], ["Ga", 0.8255, 0.6622, 0.9995], ["Ga", 0.8251, 0.1644, 0.0008], ["N", 0.159, 0.6614, 0.014], ["N", 0.33, 0.9958, 0.0149], ["N", 0.161, 0.1644, 0.0151], ["N", 0.3295, 0.5003, 0.0136], ["N", 0.496, 0.8276, 0.0117], ["N", 0.4943, 0.3314, 0.0158], ["N", 0.6605, 0.6664, 0.0133], ["N", 0.8291, 0.9993, 0.0139], ["N", 0.6563, 0.1612, 0.0148], ["N", 0.8306, 0.4989, 0.0142], ["N", 0.9914, 0.8271, 0.0152], ["N", 0.9977, 0.33, 0.0136], ["Ga", 0.1658, 0.6655, 0.0568], ["Ga", 0.334, 0.9995, 0.0573], ["Ga", 0.1656, 0.1668, 0.0575], ["Ga", 0.3332, 0.5007, 0.0566], ["Ga", 0.4999, 0.8323, 0.0556], ["Ga", 0.4996, 0.3336, 0.0578], ["Ga", 0.6659, 0.6674, 0.0563], ["Ga", 0.8323, 0.9996, 0.0568], ["Ga", 0.6645, 0.1654, 0.0572], ["Ga", 0.8339, 0.5009, 0.057], ["Ga", 0.9986, 0.832, 0.0575], ["Ga", 0.0, 0.333, 0.0567], ["N", 0.0, 0.5, 0.0712], ["N", 0.1667, 0.8333, 0.0712], ["N", 0.0, 0.0, 0.0712], ["N", 0.1667, 0.3333, 0.0712], ["N", 0.3333, 0.6667, 0.0712], ["N", 0.3333, 0.1667, 0.0712], ["N", 0.5, 0.5, 0.0712], ["N", 0.6667, 0.8333, 0.0712], ["N", 0.5, 0.0, 0.0712], ["N", 0.6667, 0.3333, 0.0712], ["N", 0.8333, 0.6667, 0.0712], ["N", 0.8333, 0.1667, 0.0712], ["Ga", 0.0, 0.5, 0.1142], ["Ga", 0.1667, 0.8333, 0.1142], ["Ga", 0.0, 0.0, 0.1142], ["Ga", 0.1667, 0.3333, 0.1142], ["Ga", 0.3333, 0.6667, 0.1142], ["Ga", 0.3333, 0.1667, 0.1142], ["Ga", 0.5, 0.5, 0.1142], ["Ga", 0.6667, 0.8333, 0.1142], ["Ga", 0.5, 0.0, 0.1142], ["Ga", 0.6667, 0.3333, 0.1142], ["Ga", 0.8333, 0.6667, 0.1142], ["Ga", 0.8333, 0.1667, 0.1142], ["N", 0.1667, 0.6667, 0.1283], ["N", 0.3333, 1.0, 0.1283], ["N", 0.1667, 0.1667, 0.1283], ["N", 0.3333, 0.5, 0.1283], ["N", 0.5, 0.8333, 0.1283], ["N", 0.5, 0.3333, 0.1283], ["N", 0.6667, 0.6667, 0.1283], ["N", 0.8333, 1.0, 0.1283], ["N", 0.6667, 0.1667, 0.1283], ["N", 0.8333, 0.5, 0.1283], ["N", 0.0, 0.8333, 0.1283], ["N", 1.0, 0.3333, 0.1283], ["Ga", 0.1667, 0.6667, 0.1713], ["Ga", 0.3333, 1.0, 0.1713], ["Ga", 0.1667, 0.1667, 0.1713], ["Ga", 0.3333, 0.5, 0.1713], ["Ga", 0.5, 0.8333, 0.1713], ["Ga", 0.5, 0.3333, 0.1713], ["Ga", 0.6667, 0.6667, 0.1713], ["Ga", 0.8333, 1.0, 0.1713], ["Ga", 0.6667, 0.1667, 0.1713], ["Ga", 0.8333, 0.5, 0.1713], ["Ga", 0.0, 0.8333, 0.1713], ["Ga", 1.0, 0.3333, 0.1713], ["N", 0.0, 0.5, 0.1854], ["N", 0.1667, 0.8333, 0.1854], ["N", 0.0, 0.0, 0.1854], ["N", 0.1667, 0.3333, 0.1854], ["N", 0.3333, 0.6667, 0.1854], ["N", 0.3333, 0.1667, 0.1854], ["N", 0.5, 0.5, 0.1854], ["N", 0.6667, 0.8333, 0.1854], ["N", 0.5, 0.0, 0.1854], ["N", 0.6667, 0.3333, 0.1854], ["N", 0.8333, 0.6667, 0.1854], ["N", 0.8333, 0.1667, 0.1854], ["Ga", 0.0, 0.5, 0.2284], ["Ga", 0.1667, 0.8333, 0.2284], ["Ga", 0.0, 0.0, 0.2284], ["Ga", 0.1667, 0.3333, 0.2284], ["Ga", 0.3333, 0.6667, 0.2284], ["Ga", 0.3333, 0.1667, 0.2284], ["Ga", 0.5, 0.5, 0.2284], ["Ga", 0.6667, 0.8333, 0.2284], ["Ga", 0.5, 0.0, 0.2284], ["Ga", 0.6667, 0.3333, 0.2284], ["Ga", 0.8333, 0.6667, 0.2284], ["Ga", 0.8333, 0.1667, 0.2284], ["N", 0.1667, 0.6667, 0.2425], ["N", 0.3333, 1.0, 0.2425], ["N", 0.1667, 0.1667, 0.2425], ["N", 0.3333, 0.5, 0.2425], ["N", 0.5, 0.8333, 0.2425], ["N", 0.5, 0.3333, 0.2425], ["N", 0.6667, 0.6667, 0.2425], ["N", 0.8333, 1.0, 0.2425], ["N", 0.6667, 0.1667, 0.2425], ["N", 0.8333, 0.5, 0.2425], ["N", 0.0, 0.8333, 0.2425], ["N", 1.0, 0.3333, 0.2425], ["H", 0.3333, 1.0, 0.2649], ["H", 0.1667, 0.1667, 0.2649], ["H", 0.3333, 0.5, 0.2649], ["H", 0.5, 0.8333, 0.2649], ["H", 0.6667, 0.6667, 0.2649], ["H", 0.6667, 0.1667, 0.2649], ["H", 0.8333, 0.5, 0.2649], ["H", 0.0, 0.8333, 0.2649], ["H", 1.0, 0.3333, 0.2649], ["Al", 0.9752, 0.554, 0.7698], ["O", 0.9933, 0.9942, 0.6571], ["Al", 0.141, 0.4729, 0.9438], ["O", 0.7861, 0.1731, 0.9621], ["Al", 0.6977, 0.3477, 0.7336], ["O", 0.1972, 0.3557, 0.9584], ["O", 0.7166, 0.8736, 0.9563], ["O", 0.7634, 0.2644, 0.7099], ["O", 0.1964, 0.8702, 0.8622], ["O", 0.5931, 0.5472, 0.7551], ["O", 0.1905, 0.2861, 0.7526], ["Al", 0.5571, 0.1341, 0.8397], ["O", 0.8163, 0.987, 0.7044], ["Al", 0.5481, 0.5685, 0.7203], ["O", 0.8906, 0.0632, 0.9176], ["O", 0.9911, 0.4623, 0.6606], ["O", 0.9998, 0.5562, 0.8089], ["Ti", 0.4347, 0.8083, 0.7853], ["Al", 0.8986, 0.8006, 0.8737], ["O", 0.766, 0.4491, 0.9145], ["O", 0.0005, 0.9666, 0.9619], ["Al", 0.8722, 0.5283, 0.8361], ["O", 0.1594, 0.1719, 0.8125], ["O", 0.2608, 0.9751, 0.9172], ["Ti", 0.6464, 0.498, 0.935], ["O", 0.0251, 0.9748, 0.8613], ["Al", 0.1094, 0.3729, 0.7371], ["O", 0.3187, 0.7729, 0.9042], ["O", 0.0892, 0.3861, 0.9088], ["O", 0.3029, 0.7526, 0.8142], ["O", 0.9773, 0.2529, 0.7115], ["O", 0.1908, 0.5049, 0.8486], ["O", 0.4338, 0.4114, 0.6994], ["O", 0.1647, 0.849, 0.962], ["O", 0.9477, 0.8429, 0.9106], ["O", 0.0078, 0.9848, 0.7586], ["O", 0.6819, 0.4429, 0.7027], ["O", 0.8919, 0.7015, 0.6588], ["O", 0.5486, 0.6252, 0.8154], ["Al", 0.9648, 0.1134, 0.6832], ["O", 0.3682, 0.6722, 0.7592], ["O", 0.1416, 0.1743, 0.6971], ["O", 0.3607, 0.2399, 0.6546], ["O", 0.6153, 0.8813, 0.7977], ["Al", 0.849, 0.8338, 0.9416], ["O", 0.2984, 0.0898, 0.7513], ["O", 0.3014, 0.1565, 0.9633], ["O", 0.2054, 0.5186, 0.7104], ["O", 0.482, 0.4573, 0.9606], ["Ti", 0.6021, 0.5145, 0.7941], ["O", 0.8131, 0.7567, 0.7964], ["O", 0.5976, 0.9978, 0.7238], ["O", 0.2654, 0.6447, 0.9576], ["Al", 0.4293, 0.1724, 0.7795], ["O", 0.4338, 0.3301, 0.79], ["O", 0.823, 0.1407, 0.7659], ["O", 0.9785, 0.4514, 0.958], ["O", 0.9907, 0.2967, 0.8127], ["Al", 0.8226, 0.1434, 0.805], ["O", 0.8992, 0.6609, 0.8585], ["O", 0.5621, 0.2054, 0.7529], ["Ti", 0.4526, 0.0226, 0.7312], ["O", 0.3152, 0.1628, 0.8652], ["Ti", 0.5326, 0.3037, 0.6783], ["Al", 0.3203, 0.8435, 0.6709], ["Al", 0.2827, 0.307, 0.6793], ["Al", 0.0356, 0.8689, 0.6729], ["O", 0.4623, 0.697, 0.8639], ["O", 0.6081, 0.9259, 0.9019], ["O", 0.8723, 0.1768, 0.6579], ["Al", 0.0315, 0.1084, 0.8384], ["Ti", 0.2821, 0.903, 0.8278], ["O", 0.2849, 0.6703, 0.6576], ["Ti", 0.1154, 0.47, 0.8081], ["Ti", 0.7261, 0.0333, 0.9294], ["O", 0.673, 0.3561, 0.9625], ["O", 0.4614, 0.4695, 0.8619], ["O", 0.0238, 0.7237, 0.759], ["Ti", 0.7199, 0.8202, 0.8181], ["O", 0.6514, 0.8195, 0.6558], ["O", 0.6875, 0.3013, 0.6558], ["O", 0.5941, 0.2755, 0.8658], ["Al", 0.332, 0.3044, 0.9416], ["Al", 0.6691, 0.8228, 0.6929], ["O", 0.4683, 0.3468, 0.9142], ["O", 0.1387, 0.8957, 0.8063], ["Al", 0.7389, 0.5903, 0.6785], ["Al", 0.3749, 0.5465, 0.8389], ["Al", 0.8342, 0.303, 0.6742], ["O", 0.4698, 0.9715, 0.6554], ["O", 0.406, 0.9378, 0.7667], ["Al", 0.0488, 0.1988, 0.9057], ["O", 0.6107, 0.4973, 0.6516], ["O", 0.7905, 0.6626, 0.9591], ["Al", 0.2581, 0.3042, 0.7891], ["O", 0.7146, 0.4767, 0.8156], ["O", 0.1793, 0.1631, 0.9175], ["Ti", 0.1909, 0.0093, 0.8826], ["O", 0.6491, 0.6301, 0.9099], ["O", 0.758, 0.2178, 0.9111], ["O", 0.7088, 0.176, 0.823], ["O", 0.4634, 0.9641, 0.8541], ["Al", 0.1623, 0.005, 0.9448], ["O", 0.8607, 0.018, 0.8214], ["O", 0.8116, 0.453, 0.7582], ["O", 0.7363, 0.7798, 0.8586], ["Al", 0.7509, 0.3343, 0.8861], ["Al", 0.4603, 0.3179, 0.8761], ["Ti", 0.1455, 0.0713, 0.7328], ["Al", 0.347, 0.6887, 0.7224], ["Al", 0.5837, 0.6459, 0.8763], ["O", 0.198, 0.3781, 0.6574], ["Al", 0.048, 0.3908, 0.8702], ["O", 0.0788, 0.4716, 0.7639], ["O", 0.034, 0.2222, 0.8672], ["O", 0.4217, 0.0932, 0.8134], ["Ti", 0.3082, 0.8412, 0.9384], ["Ti", 0.7899, 0.1199, 0.7287], ["O", 0.8992, 0.4111, 0.8626], ["Al", 0.1624, 0.5055, 0.673], ["O", 0.0902, 0.9221, 0.708], ["O", 0.3277, 0.8302, 0.7091], ["O", 0.1748, 0.8544, 0.6561], ["O", 0.5019, 0.7007, 0.7095], ["Al", 0.4596, 0.8435, 0.8796], ["O", 0.7131, 0.6928, 0.7028], ["O", 0.47, 0.9549, 0.9578], ["O", 0.4647, 0.155, 0.6996], ["Al", 0.7985, 0.3296, 0.9435], ["O", 0.2868, 0.4654, 0.804], ["Ti", 0.9976, 0.8406, 0.7807]]}, "definitions": "The barrier for holes is the channel's valence edge less the insulator's, and that for electrons is the insulator's conduction edge less the channel's. By our own rule, the glass's valence edge passes over one filled level for every 20 anions, which in oxides usually puts it 0.2 to 0.7 eV under the highest, and with nitrogen can put it further. Its conduction edge passes over up to as many empty levels that are spread over fewer than ten atoms.", "run_times": ["r²SCAN and HSE06 on the channel's crystal (4 atoms): 11 s on 16 vCPUs (Intel Xeon).", "melt, quench and vibrations of the glass with PET-MAD, 6 runs (114 atoms): 2,612 to 3,048 s each on 4 vCPUs (AMD EPYC).", "r²SCAN relaxation of the glass in the DFT code, 6 runs (114 atoms): 104 to 600 s each on 16 vCPUs (AMD EPYC, Intel Xeon).", "levels of the glass in the DFT code, once with HSE06 and twice with dielectric-dependent PBE0, 6 runs (114 atoms): 201 to 953 s each on 16 vCPUs (AMD EPYC).", "melt and quench of the insulator on the channel with PET-MAD, 10 runs (299 atoms): 693 to 1,829 s each on 16 vCPUs (AMD EPYC, Intel Xeon).", "r²SCAN relaxation of the stack in the DFT code, 10 runs (389 atoms): 298 to 948 s each on 16 vCPUs (AMD EPYC, Intel Xeon)."]}